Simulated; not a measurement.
{"formula": "LiTaO3", "space_group": "R3c", "property": "second-order optical susceptibility", "method": {"name": "r²SCAN perturbation theory to third order, for the electrons at low frequency with the ions held", "program": "The DFT code, with our own scripts for the figures over directions", "known_error": "In our tests on 17 crystals with gaps over 1.5 eV in r²SCAN, a main entry was typically 15% from the one measured with infrared light and at worst 3 times it, in NaNO₂, and small entries were far rougher."}, "notes": ["The response has local fields but no excitons, and keeps r²SCAN's own gap, which is about 4.4 eV on its k-mesh, though a mesh can miss the band edges.", "d is half of χ⁽²⁾, in Voigt's notation with x along a and z along c. Symmetry, and Kleinman's at low frequency, gives the entries that aren't listed, and all change sign in the inverted crystal.", "A powder's d is Kurtz and Perry's root mean square over orientations, which ignores phase matching. The largest d is a size, without its sign.", "The values leave out spin–orbit coupling.", "The remaining notes are on the crystal's structure and ground state.", "In a wide-gap oxide of Ti, V, Nb, Ta, Mo or W, the gap in r²SCAN is typically 0 to 15% below the measured edge of absorption, by our tests.", "With spin–orbit coupling a gap in r²SCAN is usually too narrow, so it needn't be nearer the real one than the gap without."], "caution": "The crystal's structure or ground state is in some doubt; see the notes after the results.", "structure": {"cell": {"a": 5.137, "c": 13.801}, "sites": [["Li", "6a", 0, 0, 0], ["Ta", "6a", 0, 0, 0.2169], ["O", "18b", 0.0472, 0.3437, 0.2857]], "relaxed_in": "r²SCAN", "starting_structure": "a measured one from the Crystallography Open Database"}, "values": {"powder_d_pm_per_V": 7.09, "largest_d_with_pump_and_harmonic_polarised_alike_pm_per_V": 14.0, "light_polarised_for_that_d": "along c", "d_pm_per_V": {"d33": -14.0, "d31": -2.47, "d22": 0.45}, "refractive_indices_for_light_polarised": {"across c": 2.148, "along c": 2.157}, "miller_ratio_pm_per_V": 0.149}, "measured": ["Measured: refractive index 2.1834 (at 600 nm, in the basal plane, minimum deviation in a prism).", "Measured: refractive index 2.188 (single crystal, along c, typical value).", "Measured: refractive index 2.18 (single crystal, in the basal plane, ordinary index).", "Measured: refractive index 2.18 (at 630 nm, along c, 298 K).", "Measured: refractive index 2.1213 (single crystal, at 1600 nm, along c, 298 K)."], "ground_state": {"method": "r²SCAN", "program": "dft", "energy_above_hull_meV_per_atom": 0, "magnetic_order": "none"}, "notes_on_the_results": {"notes": ["Miller's ratio is the powder's d over the cube of the mean linear susceptibility. The run bounds its own numerical error at 0.06 pm/V in an entry of d.", "The remaining notes are on the crystal's structure and ground state.", "Learned potentials relaxed some other structures of this formula and put them higher, and DFT didn't calculate them, so one may still be lower."]}, "run_times": {"this_property": ["r²SCAN DFPT Raman tensors and χ⁽²⁾ with their ground state (10 atoms, 3×3×3 k-mesh, 6×6×6 k-mesh for the field's response in a reduced basis): 2.3 min on 16 vCPUs (AMD EPYC)."]}}